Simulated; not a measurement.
{"formula": "Ba2Cu2CoAmO7", "space_group": "Pmmm", "property": "magnetic ground state among collinear orders", "method": {"name": "r²SCAN+U (U = 2.3 eV on Co)", "program": "dft", "known_error": "On oxides and halides with a U in our tests, it told rightly whether a magnet has a net moment or is an antiferromagnet in 158 of 184, missed measured ordered moments by 0.3 μB on average, and gave an order to 10 of 11 that really have none."}, "notes": ["The moments are spins alone, and a site's is that within a sphere whose radius is about 0.4 of its atom's shortest bond.", "A label such as O2 counts that element's sites, in the structure's order.", "The values with spin–orbit coupling rest on a further run, with no atom moved and the spins started along c. All the others leave it out.", "The polarisation is averaged over about 0.1 eV.", "Moments that are too large can reverse the polarisation's sign, as they do in iron.", "Nearly all the compounds of Am from which the hull is built are copies of like elements' compounds, so a missing competing phase is likelier than usual.", "r²SCAN binds monovalent Cu in oxides too weakly against divalent Cu and the metal, by about 0.1 eV for each Cu atom in our test against measurement. So it makes Cu₂O unstable against CuO and Cu, though the real one is stable.", "A partly filled 5f shell has several states in r²SCAN, and a calculation can end in one that is up to 0.1 eV per atom above the lowest, with another gap and another ranking of the magnetic orders. In our tests against measurement, r²SCAN bound trivalent americium too weakly, by about 0.8 eV for each Am atom, and tetravalent by 0.4. So it can make americium divalent where it really isn't.", "The moments on americium are the spins alone, without the orbital moment. In trivalent americium, the usual kind, the orbital moment cancels the spin, so americium may really have no moment."], "caution": "Some of these results are doubtful; see the notes after them.", "values": {"magnetic_order": "ferromagnetic", "kind_of_order_is_decided_in_this_method": false, "net_moment_μB_per_formula_unit": 7.38, "magnetisation_T": 0.49, "site_moments_μB": {"Cu": -0.15, "Co": 2.0, "Am": 5.2, "O2": -0.06, "O3": -0.09, "O4": 0.04}, "spin_polarisation_at_fermi_level_percent": 61, "with_spin_orbit": {"sizes_of_spin_moments_μB": {"Co": 2.01, "Am": 4.96}, "net_spin_moment_μB_per_formula_unit": 7.44}, "without_it_on_the_same_k_points": {"sizes_of_spin_moments_μB": {"Co": 2.01, "Am": 5.2}, "net_spin_moment_μB_per_formula_unit": 7.61}, "list_of_orders": [{"order": "parallel spins", "energy_meV_per_magnetic_atom": 0}, {"order": "spins opposed in none of the Co–Co pairs at 3.83 Å, none at 3.93 Å and half of the Am–Co pairs at 6.46 Å", "energy_meV_per_magnetic_atom": 5.0}, {"order": "Am opposed to Co (spins opposed in none of the Co–Co pairs at 3.83 Å, none at 3.93 Å and all of the Am–Co pairs at 6.46 Å)", "energy_meV_per_magnetic_atom": 8.5}, {"order": "spins opposed in all of the Co–Co pairs at 3.83 Å, all at 3.93 Å and half of the Am–Co pairs at 6.46 Å", "energy_meV_per_magnetic_atom": 34}]}, "structure": {"cell": {"a": 3.836, "b": 3.929, "c": 11.687}, "sites": [["Ba", "2q", 0, 0, 0.1814], ["Cu", "2t", 0.5, 0.5, 0.3572], ["Co", "1f", 0.5, 0.5, 0], ["Am", "1c", 0, 0, 0.5], ["O", "1b", 0.5, 0, 0], ["O", "2r", 0, 0.5, 0.376], ["O", "2s", 0.5, 0, 0.377], ["O", "2t", 0.5, 0.5, 0.1566]], "relaxed_in": "r²SCAN+U (U = 2.3 eV on Co)", "starting_structure": "a guess, made by putting other elements into another crystal's structure, with its cell estimated from like compounds, by learned potentials and a fit to DFT's volumes"}, "ground_state": {"method": "r²SCAN+U", "program": "dft", "energy_above_hull_meV_per_atom": 47}, "notes_on_the_results": {"notes": ["By their coarse meshes of k-points, the list's energies can be several meV off.", "One compound that might be among its lowest competing phases, Cu₅Co₁₉O₃₂ (structure by analogy, space group R3m, with 56 atoms in its primitive cell), went uncalculated, so the energy above the hull may be too low.", "The magnetic order is undecided, since the lowest states are too close to rank with confidence. One of them has opposed spins and no net moment, and the values are for another. The pairs that O bridges at over 140° are Cu–O–Cu at 3.84 Å (167°) and 3.93 Å (167°), all parallel; Co–O–Co at 3.93 Å (180°), all parallel; and Co–O–Cu at 4.18 Å (180°), all opposed.", "This is the lowest state found from 19 collinear starts. The list's distances and energies, per Co or Am atom, are from rougher runs with fewer k-points, on the structure relaxed from parallel spins. With the two compared states relaxed and with the full k-points, the best other state lies 3.8 meV per Co or Am atom higher. The list leaves out further states, from +27 up.", "The electrons with a U may settle in several states, and this is the lowest that a search found in this cell. The orbitals with a U have less symmetry than the starting structure, and the atoms were free to follow. A run that starts from free atoms' orbitals, with high parallel spins, ends instead in another metallic state. Before DFT's relaxation, which may have begun from a structure that a learned potential had relaxed, that lies 7 meV per atom above the lowest state that a search of the orbitals finds.", "r²SCAN puts the filled 5f levels of americium too high and the empty ones too low, which can close a gap, and then makes its magnetic order and spin polarisation unreliable.", "The crystal comes out as a metal with its U, which suits insulators: a U favours moments, and an order of charges or orbitals that would open a gap can be missed."]}}